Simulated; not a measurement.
{"formula": "Ba2NiOsO6", "space_group": "Fm-3m", "property": "magnetic moments under pressure", "method": {"name": "r²SCAN+U (U = 2.4 eV on Ni), from cells of slightly less and more volume with the shape and atoms relaxed, at 0 K", "program": "dft", "known_error": "In our tests of r²SCAN on three strongly magnetic metals, the net moment's fall with pressure was within 12% of the measured one in two of them, but three times too small in YFe₂, and in 29 crystals whose d ln m/d ln V was 1 or more, another meta-GGA found no magnetic order in half, and typically differed by a factor of two in the rest."}, "notes": ["The values leave out spin–orbit coupling.", "The remaining notes are on the crystal's structure and ground state.", "The magnetic orders were compared without spin–orbit coupling, which is strong on Os, and can change which is lowest.", "r²SCAN+U can choose the wrong magnetic order, or give one to a crystal that really has none."], "caution": "The crystal's structure or ground state is in some doubt; see the notes after the results.", "values": {"log_moment_slope_with_log_volume": 0.01, "hydrostatic_bulk_modulus_GPa": 145}, "structure": {"cell": {"a": 8.053}, "sites": [["Ba", "8c", 0.25, 0.25, 0.25], ["Ni", "4a", 0, 0, 0], ["Os", "4b", 0.5, 0.5, 0.5], ["O", "24e", 0.2601, 0, 0]], "relaxed_in": "r²SCAN+U (U = 2.4 eV on Ni)", "starting_structure": "a calculated one from the Open Quantum Materials Database"}, "ground_state": {"method": "r²SCAN+U", "program": "dft", "energy_above_hull_meV_per_atom": 0, "magnetic_order": "ferromagnetic"}, "notes_on_the_results": {"notes": ["With 2% less and more volume (steps of 0.02 in ln V), and the shape and atoms relaxed, in the same magnetic order, the pressure changes by +3.05 and −2.76 GPa, which is a bulk modulus of 145 GPa.", "The integral of the spin density's size, which is 0.41 μB per atom, changes by −0.02% when squeezed and by +0.01% when stretched, so d ln m/d ln V is 0.01. The net moment doesn't change.", "The remaining notes are on the crystal's structure and ground state.", "The Os ions lie on a symmetry axis and, by a rough count from the net moment, may have their d level partly filled. Uniform strains that split it led to no clearly lower state, but no run started from a Jahn–Teller distortion that alternates from ion to ion. So r²SCAN+U could have missed a gap that needs such a distortion, or an order of the orbitals or charges.", "The crystal comes out as a metal with its U, which suits insulators: a U favours moments, and an order of charges or orbitals that would open a gap can be missed."]}, "run_times": {"this_property": ["r²SCAN+U relaxation in a fixed cell, 3 runs (10 atoms, 9×9×9 k-mesh, spin-polarised): from 9 s (1 step) to 14 s (3 steps) on 16 vCPUs (AMD EPYC), summing to 36 s."]}}